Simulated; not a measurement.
{"formula": "NiPO4", "space_group": "Pnma", "property": "electric field gradients and quadrupole couplings", "method": {"name": "r²SCAN+U (U = 2.4 eV on Ni)", "program": "our DFT code", "known_error": "In our tests on 74 crystals, none a known magnet or with a U, 83 quadrupole couplings lay typically 10% from the measured ones, but small ones can be far off, and in four salts with nearly degenerate d orbitals Fe's Mössbauer splittings were mostly 1.6 to 3 times too large."}, "notes": ["The gradients are for atoms at rest. Vzz is the tensor's principal value of largest size. A coupling is the size of eQVzz/h, for the isotope's tabulated quadrupole moment Q (Stone, IAEA, INDC(NDS)-0833, 2021). A site's number counts its element's sites in the structure's order.", "The gradient at Ni is less sure than the known error says. In our repeats of gradients over 0.3 × 10²¹ V/m² that passed our other checks, our DFT code's and VASP's sizes differed by over a quarter at 17 of 48 sites of Ni and 12 of 44 of Ir, against 4% of all others.", "The gradients are those of the magnetic state, whose order, uneven filling of the orbitals or slight distortion can give a site a gradient or an asymmetry that the structure's symmetry forbids. Where it makes a site's atoms differ, the largest is given. An NQR line leaves out the hyperfine field of that order, which would split it.", "The remaining notes are on the crystal's structure and ground state.", "r²SCAN+U can choose the wrong magnetic order, or give one to a crystal that really has none."], "caution": "Some of these results are doubtful; see the notes after them.", "structure": {"cell": {"a": 9.573, "b": 5.632, "c": 4.675}, "sites": [["Ni", "4c", 0.2274, 0.25, 0.0652], ["P", "4c", 0.4102, 0.25, 0.6137], ["O", "4c", 0.0664, 0.25, 0.8273], ["O", "4c", 0.3902, 0.25, 0.2915], ["O", "8d", 0.1639, 0.5389, 0.2701]], "relaxed_in": "r²SCAN+U (U = 2.4 eV on Ni)", "starting_structure": "a calculated one from the Alexandria database"}, "values": {"sites": {"Ni": {"Vzz_1e21_V_per_m2": 1.76, "asymmetry": 0.47, "isotope": "61Ni", "quadrupole_coupling_size_MHz": 6.89, "highest_NQR_line_MHz": 3.57}, "P": {"Vzz_1e21_V_per_m2": 1.75, "asymmetry": 0.54}, "O1": {"Vzz_1e21_V_per_m2": 10.2, "asymmetry": 0.92, "Vzz_axis": "at 27° to its shortest bond (to P)", "isotope": "17O", "quadrupole_coupling_size_MHz": 6.33, "highest_NQR_line_MHz": 1.7}, "O2": {"Vzz_1e21_V_per_m2": 10.0, "asymmetry": 0.8, "Vzz_axis": "at 28° to its shortest bond (to P)", "isotope": "17O", "quadrupole_coupling_size_MHz": 6.2, "highest_NQR_line_MHz": 1.69}, "O3": {"Vzz_1e21_V_per_m2": -11.0, "asymmetry": 0.46, "Vzz_axis": "at 83° to its shortest bond (to P)", "isotope": "17O", "quadrupole_coupling_size_MHz": 6.78, "highest_NQR_line_MHz": 1.96}}}, "ground_state": {"method": "r²SCAN+U", "program": "our DFT code", "energy_above_hull_meV_per_atom": 149, "magnetic_order": "ferromagnetic"}, "notes_on_the_results": {"notes": ["By Löwdin's projections, O1's p orbital along the axis of Vzz holds 1.54 electrons, and the two across it 1.75 each on average; O2's p orbital along the axis of Vzz holds 1.53 electrons, and the two across it 1.75 each on average; O3's p orbital along the axis of Vzz holds 1.84 electrons, and the two across it 1.61 each on average. These counts move charge from anions to cations, so they compare only between sites with like neighbours, and to about 0.03 electron. In our tests such counts followed large changes of a gradient, but not always those of about 10%.", "At Ni and P, a coarser mesh of k-points may change the gradient by up to a quarter, or by 0.04 × 10²¹ V/m² where it is small.", "Where the asymmetry is near 1, Vzz's sign and axis say little.", "The remaining notes are on the crystal's structure and ground state.", "Another structure of this formula, one from the Materials Project in space group P2_1/m, lies 25 meV per atom below the crystal.", "The electrons with a U may settle in several states, and this is the lowest that a search found in this cell.", "The crystal comes out as a metal with its U, which suits insulators: a U favours moments, and an order of charges or orbitals that would open a gap can be missed."]}, "run_times": {"this_property": ["Our DFT code, r²SCAN+U single point with electric field gradients, 2 runs (24 atoms, spin-polarised): 68 s (378 k-points) and 2.0 min (770 k-points) on 16 vCPUs (AMD EPYC).", "Our DFT code, r²SCAN+U single point (24 atoms, 378 k-points, spin-polarised): 74 s on 16 vCPUs (AMD EPYC).", "Together these used 70 vCPU-minutes."]}}